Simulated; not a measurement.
{"subject": "Diffusion of one Ag adatom at a B step (with a triangular microfacet) of Ti(0001)", "series": ["Adatoms at a B step (with a triangular microfacet) of Ti(0001), in which the adatom changes", "Ag adatoms at a B step (with a triangular microfacet) of metals' close-packed faces, in which the substrate's metal changes"], "substrate": "The cell has Ti₁₀₈ and one adatom, in 8.70 × 20.62 Å at 90°, and is 25.3 Å high. It was cut from the hcp crystal (a = 2.901 Å in PBEsol, and r²SCAN+rVV10's c/a of 1.580), with close-packed rows along x, and its lowest 54 atoms are held. The slab is the vicinal (1 0 -1 8) face, whose straight steps have no kinks and lie only four or five rows apart. In PBEsol the slab's moments of over 0.3 μB are of both signs. The clean slab was relaxed in each semilocal method, also from one random shake, which found nothing lower by over 0.02 eV. No other reconstruction was tried, whatever the real face does.", "method": {"PBEsol": "Plane-wave PAW in the DFT code, with a cutoff of 420 eV (the middle of a smooth one), 4 × 2 k-points shifted off Γ, Gaussian smearing of 0.15 eV extrapolated to zero, and a dipole correction. Spin is collinear, with a free moment. Each site and saddle is converged to 0.03 eV/Å on DFT's own forces, and each saddle's DFT curvature along its path is negative or nearly zero, unless a doubt says otherwise. Forces had an SCF tolerance of 1e-6 eV an atom, which is looser than the default. Each energy had the default, and the program's search for lower electronic states. In a magnetic slab that search keeps the order of the slab's moments.", "r²SCAN+rVV10": "Converged in the same way at its own lattice constant (+0.9%), with a cutoff of 450 eV. Its points began at PBEsol's, and it had no search of its own for other sites or paths.", "RPBE": "Converged in the same way at its own lattice constant (+2.3%), with a cutoff of 420 eV. PBEsol's points didn't give its barriers, so it had a search of its own, from those paths.", "search": "The learned potential PET-MAD-S v1.6.0, corrected to this case's 38 PBEsol points, proposed the structures. From 21 unlike places it found 7 sites and traced 5 paths between sites, and 2 exchanges with one surface atom, of which DFT followed the lowest if it came within about 0.6 eV of the hops. Every energy here is DFT's, but which sites a saddle joins, and the stability of each point in other directions, rest on that corrected potential.", "left_out": "The energies have no zero-point or thermal part, and no spin–orbit coupling. The cell is neutral, and the surface has no defects but those named."}, "known_errors": ["Against 5 measured barriers along steps, r²SCAN+rVV10's median error is 35% (0.27 eV), and against 10 measured Ehrlich–Schwoebel barriers it is 0.15 eV (120% of their mean size), with 0.68 eV the worst. PBEsol's are 39% and 136%, and RPBE's 30% and 98%. Always guessing the median measured value would err by 18% and 0.05 eV (44%), so both miss our marks. It was noticed afterwards that one measured descent probably counts from a trap at the step's brink. Counted so, r²SCAN+rVV10's median error falls to 0.10 eV (85%), which still misses. Real steps have kinks, at which descent can be easier. On flat faces, mostly of metals, r²SCAN+rVV10's barriers have a median error of 26% against 87 measurements, which misses our mark of 20%.", "Against 26 measured adsorption energies of metal atoms, nearly all on metals, r²SCAN+rVV10's median error is 26% (0.53 eV; always guessing the measured median gives 15%), and it binds too strongly in 21. That misses our mark of 10%.", "A harder search from other starts, begun on another potential, was made for 7 random cases of this sort (1 slower one had not ended, and may do worse). It changed none of 27 barriers by over 0.03 eV, and 1 more had a value in only one of the searches. Rearranged structures are only met by chance, and it met one over 0.1 eV below the usual search's lowest in none of those cases.", "In 4 random cases at steps, one more layer with a finer k-mesh and more vacuum changed barriers by a mean of 0.02 eV (4% of their mean size) and at most 0.05 eV, and adsorption energies by a mean of 0.01 eV (1% or less of their mean size) and at most 0.01 eV. It changed one case's Ehrlich–Schwoebel barriers by more, from +0.09 to -0.06 eV by a hop, and from -0.07 to -0.16 by exchange. Wider terraces weren't tried. "], "meanings": "An adsorption energy is from the clean slab and the free atom, and is negative where the atom binds. The terrace's hop runs along the step, between the first and second rows behind the edge's own. A barrier for descending counts from the lowest site at the brink, or from the terrace's if the brink has none. An Ehrlich–Schwoebel barrier is the descent's saddle less that of the terrace's hop. In an exchange the adatom takes the place of an atom of the edge, and pushes it out to the step's foot. Exchange on the terrace and along the foot isn't covered, though on some (100) faces it is the terrace's easier move.", "doubts": ["Some of these results are doubtful; see the notes after them."], "energies_eV": {"barrier for hopping on the terrace": {"PBEsol": 0.03, "r²SCAN+rVV10": 0.068, "RPBE": 0.05}, "barrier for hopping along the step's foot": {"PBEsol": 0.192, "r²SCAN+rVV10": 0.335, "RPBE": 0.16}, "barrier for descending by a hop": {"PBEsol": 0.746, "r²SCAN+rVV10": 0.631, "RPBE": 0.558}, "Ehrlich–Schwoebel barrier, by a hop": {"PBEsol": 0.798, "r²SCAN+rVV10": 0.516, "RPBE": 0.5}, "barrier for descending by exchange": {"PBEsol": 0.322, "r²SCAN+rVV10": 0.388, "RPBE": 0.503}, "Ehrlich–Schwoebel barrier, by exchange": {"PBEsol": 0.373, "r²SCAN+rVV10": 0.273, "RPBE": 0.444}, "energy at the step's foot, from the terrace": {"PBEsol": -0.226, "r²SCAN+rVV10": -0.358, "RPBE": -0.173}, "adsorption energy at the step's foot": {"PBEsol": -3.516, "r²SCAN+rVV10": -3.421, "RPBE": -2.603}}, "agreement_between_methods": ["The barrier for hopping along the step's foot spans 0.175 eV among these 3 methods, or 76% of their mean size.", "The adsorption energy at the step's foot spans 0.913 eV among these 3 methods, or 29% of their mean size.", "Of descent by a hop and descent by exchange, descent by exchange is lower in PBEsol, r²SCAN+rVV10 and RPBE.", "They agree on the sign of each energy that more than one of them gives."], "rates_per_second": {"about": "At 25, 100, 250 and 400 °C, for crossing one copy of that saddle from the site that its barrier counts from, by transition-state theory with no tunnelling or recrossing. Every method takes PBEsol's prefactors, which treat the adatom alone, on a held slab, as a quantum harmonic oscillator. The prefactors haven't been checked against measurements, and an error of 0.1 eV in a barrier changes a rate 49-fold at 25 °C and 5.6-fold at 400 °C.", "hopping on the terrace": {"prefactor": "1.5e12, 1.5e12, 1.5e12, 1.5e12 (from vibrations of 1.5, 1.9 and 3.6 THz at the site, and 1.9 and 3.6 THz across the saddle)", "note": "The barrier is under 3 kT from 25 °C in PBEsol, r²SCAN+rVV10 and RPBE. The motion is then no longer by separate hops, and the rate is only a scale.", "PBEsol": "4.6e11, 5.8e11, 7.5e11, 8.7e11", "r²SCAN+rVV10": "1.0e11, 1.8e11, 3.2e11, 4.5e11", "RPBE": "2.1e11, 3.1e11, 4.8e11, 6.2e11", "fastest_over_slowest": "4.4, 3.3, 2.3, 1.9"}, "hopping along the step's foot": {"prefactor": "1.2e12, 1.2e12, 1.2e12, 1.2e12 (from vibrations of 2.0, 2.1 and 3.3 THz at the site, and 3.0 and 3.8 THz across the saddle)", "note": "The barrier is under 3 kT from 400 °C in RPBE. The motion is then no longer by separate hops, and the rate is only a scale.", "PBEsol": "7.0e8, 3.1e9, 1.7e10, 4.5e10", "r²SCAN+rVV10": "2.7e6, 3.7e7, 7.3e8, 3.8e9", "RPBE": "2.4e9, 8.5e9, 3.5e10, 7.8e10", "fastest_over_slowest": "9.1e2, 2.3e2, 49, 20"}, "descending by a hop": {"prefactor": "7.7e11, 7.7e11, 7.7e11, 7.7e11 (from vibrations of 0.6, 2.3 and 3.6 THz at the site, and 2.0 and 3.4 THz across the saddle)", "PBEsol": "1.9e-1, 6.5e1, 5.0e4, 2.0e6", "r²SCAN+rVV10": "1.7e1, 2.3e3, 6.4e5, 1.4e7", "RPBE": "2.8e2, 2.2e4, 3.2e6, 5.1e7", "fastest_over_slowest": "1.5e3, 3.5e2, 65, 26"}, "descending by exchange": {"prefactor": "1.5e12, 1.5e12, 1.5e12, 1.5e12 (assumed to be that for hopping on the terrace, so these rates may be tenfold off or more)", "PBEsol": "5.3e6, 6.6e7, 1.2e9, 5.7e9", "r²SCAN+rVV10": "4.1e5, 8.4e6, 2.7e8, 1.8e9", "RPBE": "4.6e3, 2.4e5, 2.1e7, 2.5e8", "fastest_over_slowest": "1.1e3, 2.8e2, 55, 23"}}, "sites_and_saddles_in_PBEsol": {"terrace site": {"nearest_neighbours_A": "1 Ti at 2.67, 1 Ti at 2.71, 1 Ti at 2.72", "distance_beyond_the_edge's_row_A": -3.47, "height_over_the_edge's_row_A": 2.18, "most_displaced_atom_of_the_slab": "Ti, by 0.07 Å", "adatom's_Hirshfeld_moment_muB_along_the_top_layer's": 0.0, "change_in_the_work_function_eV": -0.06, "atoms_around_the_adatom_A": "Ag 0.00 0.00 0.00; Ti -0.02 -1.21 -2.38; Ti 1.46 1.44 -1.78; Ti -1.49 1.43 -1.77; Ti 2.85 -1.17 -2.25; Ti -2.89 -1.17 -2.26; Ti -0.02 3.83 -1.33"}, "saddle on the terrace": {"energy_over_the_terrace_site_eV": 0.03, "nearest_neighbours_A": "1 Ti at 2.66, 1 Ti at 2.70, 1 Ti at 2.76", "distance_beyond_the_edge's_row_A": -4.0, "height_over_the_edge's_row_A": 2.2, "most_displaced_atom_of_the_slab": "Ti, by 0.09 Å", "adatom's_Hirshfeld_moment_muB_along_the_top_layer's": 0.0, "change_in_the_work_function_eV": -0.05, "adatom's_rough_share_of_the_motion_along_the_path": 0.77, "atoms_around_the_adatom_A": "Ag 0.00 0.00 0.00; Ti -0.12 2.02 -1.73; Ti 1.35 -0.67 -2.25; Ti -1.53 -0.64 -2.20; Ti 2.78 1.89 -1.60; Ti -3.01 1.90 -1.61; Ti -0.10 -3.16 -2.70"}, "site at the brink": {"energy_over_the_terrace_site_eV": 0.082, "nearest_neighbours_A": "1 Ti at 2.62, 1 Ti at 2.67, 1 Ti at 3.02, 1 Ti at 3.12", "distance_beyond_the_edge's_row_A": -1.16, "height_over_the_edge's_row_A": 2.08, "most_displaced_atom_of_the_slab": "Ti, by 0.22 Å", "adatom's_Hirshfeld_moment_muB_along_the_top_layer's": 0.01, "change_in_the_work_function_eV": -0.02, "atoms_around_the_adatom_A": "Ag 0.00 0.00 0.00; Ti 0.68 -0.98 -2.33; Ti -0.94 1.70 -1.83; Ti 1.96 1.54 -1.72; Ti -2.19 -0.81 -2.07; Ti 3.55 -0.82 -2.13; Ti -0.79 0.23 -4.19"}, "saddle of the descent by a hop": {"energy_over_the_terrace_site_eV": 0.828, "nearest_neighbours_A": "2 Ti at 2.66", "distance_beyond_the_edge's_row_A": 1.21, "height_over_the_edge's_row_A": 1.86, "most_displaced_atom_of_the_slab": "Ti, by 0.10 Å", "adatom's_Hirshfeld_moment_muB_along_the_top_layer's": 0.0, "change_in_the_work_function_eV": 0.06, "adatom's_rough_share_of_the_motion_along_the_path": 0.97, "atoms_around_the_adatom_A": "Ag 0.00 0.00 0.00; Ti 1.44 -0.72 -2.12; Ti -1.43 -0.72 -2.12; Ti 0.00 -3.19 -2.44; Ti 0.00 0.31 -4.12; Ti 1.44 2.59 -3.31; Ti -1.44 2.59 -3.32"}, "saddle of the descent by exchange": {"energy_over_the_terrace_site_eV": 0.404, "nearest_neighbours_A": "1 Ti at 2.63, 2 Ti at 2.74", "distance_beyond_the_edge's_row_A": -0.96, "height_over_the_edge's_row_A": 1.68, "most_displaced_atom_of_the_slab": "Ti, by 0.97 Å, with its neighbours 2 Ti at 2.58, 1 Ag at 2.63, 2 Ti at 2.85, 1 Ti at 3.00 Å", "adatom's_Hirshfeld_moment_muB_along_the_top_layer's": 0.0, "change_in_the_work_function_eV": 0.05, "adatom's_rough_share_of_the_motion_along_the_path": 0.31, "atoms_around_the_adatom_A": "Ag 0.00 0.00 0.00; Ti -0.01 2.27 -1.34; Ti 1.50 -1.34 -1.86; Ti -1.51 -1.33 -1.86; Ti 2.63 1.20 -1.42; Ti -2.65 1.20 -1.42; Ti -0.01 0.09 -3.57"}, "site at the step's foot": {"energy_over_the_terrace_site_eV": -0.226, "nearest_neighbours_A": "2 Ti at 2.72, 1 Ti at 2.86, 2 Ti at 2.95", "distance_beyond_the_edge's_row_A": 2.52, "height_over_the_edge's_row_A": 0.08, "most_displaced_atom_of_the_slab": "Ti, by 0.13 Å", "adatom's_Hirshfeld_moment_muB_along_the_top_layer's": 0.0, "change_in_the_work_function_eV": 0.04, "atoms_around_the_adatom_A": "Ag 0.00 0.00 0.00; Ti 1.50 1.10 -1.99; Ti -1.51 1.09 -1.98; Ti -0.01 -1.36 -2.51; Ti 1.46 -2.50 -0.58; Ti -1.47 -2.49 -0.58; Ti -0.01 3.55 -1.35; Ti 2.89 -1.38 -2.58; Ti -2.91 -1.38 -2.59"}, "saddle along the step's foot": {"energy_over_the_terrace_site_eV": -0.034, "nearest_neighbours_A": "1 Ti at 2.53, 1 Ti at 2.64, 2 Ti at 2.92", "distance_beyond_the_edge's_row_A": 2.29, "height_over_the_edge's_row_A": -0.07, "most_displaced_atom_of_the_slab": "Ti, by 0.46 Å", "adatom's_Hirshfeld_moment_muB_along_the_top_layer's": 0.0, "change_in_the_work_function_eV": 0.04, "adatom's_rough_share_of_the_motion_along_the_path": 0.9, "atoms_around_the_adatom_A": "Ag 0.00 0.00 0.00; Ti 0.00 1.52 -2.03; Ti 0.00 -2.62 -0.29; Ti 1.44 -1.18 -2.25; Ti -1.44 -1.18 -2.25; Ti -2.86 1.17 -1.62; Ti 2.87 1.17 -1.62; Ti 2.91 -2.34 -0.38; Ti -2.91 -2.34 -0.38"}}, "clean_surface": {"work_function_eV": {"PBEsol": 4.04, "r²SCAN+rVV10": 3.88, "RPBE": 3.73}, "largest_Hirshfeld_moment_of_an_atom_muB": {"PBEsol": 0.6, "r²SCAN+rVV10": 1.8, "RPBE": 1.23}}, "free_atom": {"moment_muB": {"PBEsol": 1.0, "r²SCAN+rVV10": 1.0, "RPBE": 1.0}}, "notes_on_the_results": {"doubts": ["For the saddle on the terrace, the program warned in r²SCAN+rVV10 that it couldn't confirm the electronic state as the lowest."]}, "run_times": ["r²SCAN+rVV10 relaxation of a bulk metal in the DFT code (2 atoms): 12 s on 8 vCPUs (AMD EPYC).", "r²SCAN+rVV10 relaxation of a clean slab (108 atoms): 9,922 s on 16 vCPUs (AMD EPYC).", "PBEsol relaxation of a bulk metal in the DFT code (2 atoms): 9 s on 8 vCPUs (AMD EPYC).", "PBEsol relaxation of a clean slab, 2 runs (108 atoms): 1,695 to 2,604 s each on 16 vCPUs (AMD EPYC, Intel Xeon).", "search for sites and paths on the learned potential PET-MAD-S v1.6.0 (109 atoms): 503 s on 8 vCPUs (AMD EPYC).", "PBEsol single points that steer the search in the DFT code, 10 runs (109 atoms): 30 to 50 s each on one H100.", "search for sites and paths on the learned potential PET-MAD-S v1.6.0, corrected to the DFT points so far, 8 runs (109 atoms): 265 to 1,340 s each on 8 vCPUs (AMD EPYC, Intel Xeon).", "PBEsol points that settle a minimum, and its search for lower states, in the DFT code, 4 runs (109 atoms): 63 to 105 s each on one H100.", "PBEsol points that settle a saddle, and its search for lower states, in the DFT code, 4 runs (109 atoms): 80 to 109 s each on one H100.", "PBEsol single point of a clean slab, with the search for lower states, in the DFT code (108 atoms): 4,026 s on 16 vCPUs (Intel Xeon 6975P-C).", "PBEsol states of a free atom in the DFT code (1 atoms): 9 s on 8 vCPUs (AMD EPYC).", "PBEsol single points for the adatom's vibrations in the DFT code, 6 runs (109 atoms): 56 to 77 s each on one H100.", "r²SCAN+rVV10 single point of a clean slab, with the search for lower states, in the DFT code (108 atoms): 2,130 s on 16 vCPUs (AMD EPYC).", "r²SCAN+rVV10 states of a free atom in the DFT code (1 atoms): 28 s on 8 vCPUs (AMD EPYC).", "r²SCAN+rVV10 points that settle a minimum, and its search for lower states, in the DFT code, 3 runs (109 atoms): 91 to 121 s each on one H100.", "r²SCAN+rVV10 points that settle a saddle, and its search for lower states, in the DFT code, 4 runs (109 atoms): 117 to 400 s each on one H100.", "RPBE relaxation of a bulk metal in the DFT code (2 atoms): 9 s on 8 vCPUs (AMD EPYC).", "RPBE relaxation of a clean slab, 2 runs (108 atoms): 930 to 3,519 s each on 16 vCPUs (Intel Xeon).", "RPBE single point of a clean slab, with the search for lower states, in the DFT code (108 atoms): 2,625 s on 16 vCPUs (AMD EPYC 9755).", "RPBE states of a free atom in the DFT code (1 atoms): 10 s on 8 vCPUs (AMD EPYC).", "RPBE points that settle a minimum, and its search for lower states, in the DFT code, 6 runs (109 atoms): 52 to 96 s each on one H100.", "RPBE points that settle a saddle, and its search for lower states, in the DFT code, 6 runs (109 atoms): 65 to 152 s each on one H100.", "RPBE single points that steer the search in the DFT code, 4 runs (109 atoms): 17 to 32 s each on one H100."]}